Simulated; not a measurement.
{"material": "Ti2AlC", "space_group": "P6_3/mmc (194)", "method": "Plane-wave PAW DFT in our DFT code, on a perfect, fully ordered crystal, which may really be disordered, or stable only at another pressure or temperature. The main method, r²SCAN, relaxed it at 0 K within its space group, and searched its primitive cell for a lower electronic or magnetic state. Its Fermi surface is in r²SCAN, PBEsol, LAK (the meta-GGA of Lebeda, Aschebrock and Kümmel) and HSE06, all from that structure and any moments, with no further search. Spin–orbit coupling is left out unless it's named. The interpolated bands were cut into sheets at a row of energies, for a thermal mean at 295 K, and Chambers's formula was summed over the electrons' semiclassical orbits on them, without magnetic breakdown. Except in any section on phonons, the scattering isn't calculated. Every state is assumed to have either the same mean free path λ or the same relaxation time, whose size then cancels from the weak-field Hall coefficient.", "definitions": "The Hall tensor R is that of E = (R B) × J, and is negative for electrons. Its mean is a third of its trace. The Hall density is 1/|eR|, from that mean, and counts the carriers only for a single round pocket. ρλ is the resistivity times an equal path, and its mean is that of the mean conductivity. The Hall mobility is the size of the mean R over the mean resistivity, so in an anisotropic metal it mixes directions. It's left out where the anisotropy is extreme, or puts it above the mobility for every choice of axes. The ballistic conductance is per area of the named plane. x lies along a, y in the plane of a and b, and z at right angles to both.", "tests": "Our tests, as shares of a Hall tensor's largest component (or of 0.5e-10 m³/C, if that is more), for assumed scattering: in the main method, finer meshes and sheets moved about 4,000 metals' tensors at 0 K by a median 0.3%, about one in 100 by over 10%, and the worst by 56%. Our own sum over the triangles stands in for the orbits where the usual sheets failed, where ρλ differs over tenfold between directions, or where the tensors at 0 and 295 K lie very far apart. In PBEsol, VASP with BoltzTraP2 repeated 131 cells of up to 8 atoms within a median 2.5% for equal paths and 5% for equal times, though a tenth were over about 20% off, and the worst 73%. The finer settings moved the mean transverse magnetoresistance at 100 T nm by a median 0.3% of itself and up to 20%, where it's over 0.001%. HSE06's k-mesh is twice as coarse as the others', and neither it nor the phonons' meshes were tested.", "lab_check": "Our Hall coefficients missed their lab check, which was fixed beforehand for equal paths. In 15 nonmagnetic compounds at room temperature, two of them silicides and none an aluminide, the main method's differed from the measured ones by a median 59%, with one sign wrong, and 5 of 14 elements' signs were wrong too. For equal times the compounds' differed by 57%, with no sign wrong. With the phonons' own scattering they differed by 39%, with no sign wrong, in the 14 that gave a value. Most of the measurements are of films or were read off figures, and three doubtful ones were left out. Other studies of three of our worst misses, which we looked for only afterwards, differ from those used by up to tenfold and lie nearer to ours, so these figures may overstate our errors up to twofold.", "series": ["Crystals in P6_3/mmc with 2 Al, 2 C and 4 X in the primitive cell: Hall coefficients", "Crystals in P6_3/mmc with 2 C, 4 Ti and 2 X in the primitive cell: Hall coefficients"], "doubts": ["Some of these results are doubtful; see the notes after them."], "with_the_phonons'_scattering": {"method": "The linearised Boltzmann equation was solved at 295 K, at each functional's own 0 K lattice and without spin–orbit coupling, with harmonic phonons and their couplings from density-functional perturbation theory. It leaves out thermal expansion, anharmonicity, defects and all other scattering. The mean free path is ρλ over the resistivity, averaged over three axes.", "by_method": {"r²SCAN": {"Hall_coefficient_1e-10_m3_C": {"field along a": -4.13, "field along c": 1.68, "mean": -2.2}, "resistivity_uohm_cm": {"along a": 8.22, "along c": 32.1, "mean": 10.9}, "mean_free_path_nm": 15.3, "Hall_mobility_cm2_V_s": 20.0, "cell_lengths_A": [3.055, 3.055, 13.715]}}, "the_resistivity's_lab_check": "This method missed its lab check. At room temperature the main method differed from the measured phonon-limited resistivities of 10 compounds by a factor of 1.6 on average (7 too low). Studies of one compound can differ by 70%. It differed from 16 less certain values, most of which include defects' resistance, by a factor of 1.9 on average (15 too low)."}, "Hall_coefficient_at_295_K_for_assumed_scattering_1e-10_m3_C": {"r²SCAN": {"equal_mean_free_paths": {"field along a": -2.77, "field along c": 2.15, "mean": -1.13}, "equal_relaxation_times": {"field along a": -6.62, "field along c": 1.1, "mean": -4.04}}, "PBEsol": {"equal_mean_free_paths": {"field along a": -1.75, "field along c": 2.15, "mean": -0.453}, "equal_relaxation_times": {"field along a": -5.99, "field along c": 0.984, "mean": -3.67}}, "LAK": {"equal_mean_free_paths": {"field along a": -3.09, "field along c": 2.1, "mean": -1.36}, "equal_relaxation_times": {"field along a": -6.63, "field along c": 1.14, "mean": -4.04}}, "HSE06": {"equal_mean_free_paths": {"field along a": -3.25, "field along c": 2.17, "mean": -1.44}, "equal_relaxation_times": {"field along a": -6.57, "field along c": 1.22, "mean": -3.97}}}, "its_mean_for_equal_paths": {"sign": "All 4 methods with a value have it negative, though they share that assumption.", "range_across_methods_1e-10_m3_C": 0.987, "as_percent_of_their_mean_size": 90.0}, "from_that_mean": {"r²SCAN": {"sign": "as of electrons", "Hall_density_1e22_per_cm3": 5.53, "Hall_density_per_atom": 0.766, "Hall_mobility_for_each_nm_of_path_cm2_V_s": 0.682}, "PBEsol": {"sign": "as of electrons", "Hall_density_1e22_per_cm3": 13.8, "Hall_density_per_atom": 1.91, "Hall_mobility_for_each_nm_of_path_cm2_V_s": 0.268}, "LAK": {"sign": "as of electrons", "Hall_density_1e22_per_cm3": 4.59, "Hall_density_per_atom": 0.636, "Hall_mobility_for_each_nm_of_path_cm2_V_s": 0.832}, "HSE06": {"sign": "as of electrons", "Hall_density_1e22_per_cm3": 4.33, "Hall_density_per_atom": 0.6, "Hall_mobility_for_each_nm_of_path_cm2_V_s": 0.86}}, "by_band_in_r²SCAN_for_equal_paths": {"about": "The bands near the Fermi level, upwards in energy, but for those with next to no part. Two that a screw axis sticks together on a face of the zone count as one.", "bands": [{"percent_of_the_conductivity": 30.2, "part_of_the_mean_Hall_coefficient_1e-10_m3_C": 0.809}, {"percent_of_the_conductivity": 56.1, "part_of_the_mean_Hall_coefficient_1e-10_m3_C": 1.51}, {"percent_of_the_conductivity": 13.8, "part_of_the_mean_Hall_coefficient_1e-10_m3_C": -3.45}]}, "magnetoresistance": {"about": "The rise of the resistivity in a field, in % and to no finer than 0.001, for equal paths. It depends only on the field times the path. A mean is over fields and currents along x, y and z. These values have no lab check.", "transverse_mean": {"r²SCAN": {"100 T nm": 1.1, "1000 T nm": 33.0}, "PBEsol": {"100 T nm": 1.1, "1000 T nm": 34.0}, "LAK": {"100 T nm": 1.1, "1000 T nm": 32.0}, "HSE06": {"100 T nm": 1.0, "1000 T nm": 32.0}}, "longitudinal_mean": {"r²SCAN": {"100 T nm": 0.36, "1000 T nm": 6.0}, "PBEsol": {"100 T nm": 0.38, "1000 T nm": 5.6}, "LAK": {"100 T nm": 0.36, "1000 T nm": 6.5}, "HSE06": {"100 T nm": 0.34, "1000 T nm": 5.7}}, "in_r²SCAN_at_100_T_nm": {"field along x": {"current along x": 0.15, "current along y": 0.3, "current along z": 2.5}, "field along y": {"current along x": 0.29, "current along y": 0.17, "current along z": 2.6}, "field along z": {"current along x": 0.41, "current along y": 0.41, "current along z": 0.76}}}, "Fermi_surface": {"r²SCAN": {"rho_lambda_1e-16_ohm_m2": {"along a": 12.4, "along c": 51.4, "mean": 16.6}, "mean_speed_1e5_m_s": 5.3, "ballistic_conductance_1e15_S_m2": {"(0001)": 0.182, "(10-10)": 0.542, "(11-20)": 0.52, "(10-11)": 0.538}}, "PBEsol": {"rho_lambda_1e-16_ohm_m2": {"along a": 12.6, "along c": 54.7, "mean": 16.9}, "mean_speed_1e5_m_s": 4.91, "ballistic_conductance_1e15_S_m2": {"(0001)": 0.18, "(10-10)": 0.535, "(11-20)": 0.509, "(10-11)": 0.53}}, "LAK": {"rho_lambda_1e-16_ohm_m2": {"along a": 12.3, "along c": 49.1, "mean": 16.4}, "mean_speed_1e5_m_s": 5.54, "ballistic_conductance_1e15_S_m2": {"(0001)": 0.187, "(10-10)": 0.547, "(11-20)": 0.526, "(10-11)": 0.543}}, "HSE06": {"rho_lambda_1e-16_ohm_m2": {"along a": 12.5, "along c": 54.5, "mean": 16.8}, "mean_speed_1e5_m_s": 6.55, "ballistic_conductance_1e15_S_m2": {"(0001)": 0.17, "(10-10)": 0.537, "(11-20)": 0.515, "(10-11)": 0.533}}}, "at_0_K": {"Hall_coefficient_1e-10_m3_C": {"r²SCAN": {"equal_mean_free_paths": {"field along a": -2.82, "field along c": 2.1, "mean": -1.18}, "equal_relaxation_times": {"field along a": -6.81, "field along c": 1.08, "mean": -4.18}}}, "largest_change_of_a_component_with_finer_meshes_and_sheets_in_r²SCAN": {"equal_mean_free_paths": {"1e-10_m3_C": 0.009, "percent_of_the_largest_component": 0.3}, "equal_relaxation_times": {"1e-10_m3_C": 0.005, "percent_of_the_largest_component": 0.1}}}, "copper_calculated_likewise": {"Hall_coefficient_at_295_K_1e-10_m3_C": {"with_the_phonons'_scattering": {"r²SCAN": -0.399, "PBEsol": -0.389, "RPBE": -0.477}, "equal_mean_free_paths": {"r²SCAN": -0.357, "PBEsol": -0.358, "LAK": -0.35, "HSE06": -0.375}, "equal_relaxation_times": {"r²SCAN": -0.452, "PBEsol": -0.453, "LAK": -0.444, "HSE06": -0.472}}, "transverse_magnetoresistance_at_100_T_nm_percent": {"r²SCAN": 0.027, "PBEsol": 0.027, "LAK": 0.027, "HSE06": 0.028}}, "structure_in_r²SCAN": {"conventional_cell": {"lengths_A": [3.0549, 3.0549, 13.7153], "angles_deg": [90.0, 90.0, 120.0]}, "primitive_vectors_A": [[3.0549, 0.0, 0.0], [-1.5274, 2.6456, 0.0], [0.0, 0.0, 13.7153]], "fractional_sites": [["Ti", 0.3333, 0.6667, 0.0835], ["Ti", 0.6667, 0.3333, 0.5835], ["Ti", 0.6667, 0.3333, 0.9165], ["Ti", 0.3333, 0.6667, 0.4165], ["Al", 0.3333, 0.6667, 0.75], ["Al", 0.6667, 0.3333, 0.25], ["C", 0.0, 0.0, 0.0], ["C", 0.0, 0.0, 0.5]]}, "notes_on_the_results": {"doubts": ["In HSE06 the program warned of a possible lower state, with a gap or unpaired spins, though true metals can get that warning too. None was searched for.", "In r²SCAN its bands' parts of the mean Hall coefficient for equal paths nearly cancel, so unequal scattering could change even its sign.", "In r²SCAN its ρλ differs 4.2-fold between directions, so a polycrystal's Hall coefficient can lie far from this mean."]}, "run_times": ["r²SCAN relaxation of the crystal, with a search for lower electronic states, in our DFT code (8 atoms): 46 s on 32 vCPUs (AMD EPYC).", "r²SCAN Fermi sheets at 295 K, with their orbits in a magnetic field, in our DFT code (8 atoms): 91 s on 16 vCPUs (AMD EPYC).", "r²SCAN Fermi sheets at 0 K, with their orbits in a magnetic field, in our DFT code, 2 runs (8 atoms): 22 to 48 s each on 16 vCPUs (AMD EPYC 9755, Intel Xeon).", "PBEsol Fermi sheets at 295 K, with their orbits in a magnetic field, in our DFT code (8 atoms): 88 s on 16 vCPUs (Intel Xeon).", "LAK Fermi sheets at 295 K, with their orbits in a magnetic field, in our DFT code (8 atoms): 92 s on 16 vCPUs (Intel Xeon).", "HSE06 Fermi sheets at 295 K, with their orbits in a magnetic field, in our DFT code (8 atoms): 104 s on 16 vCPUs (Intel Xeon).", "r²SCAN phonons and their Hall coefficient, in our DFT code (8 atoms): 1,041 s on 32 vCPUs (Intel Xeon)."]}